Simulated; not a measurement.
{"material": "amorphous Hf₀.₆Si₀.₄O₂ on monolayer WSe₂", "family": "amorphous insulators on monolayer channels", "design": {"channel": "WSe2", "host": "Hf", "guest": "Si", "share": 0.4, "nitrogen": 0}, "what": "one periodic stack of amorphous Hf₀.₆Si₀.₄O₂ and monolayer WSe₂, with two interfaces", "formula": "Hf25W12H8O88Se24Si17", "method": "A stack is periodic, with one perfect trigonal prismatic sheet of 12 formula units between the two faces of a film of the insulator. The film was melted and quenched alone by the learned potential PET-MAD, with every mass set to 25 u, and four hydrogens on each face, which extra anions balance (two H₂O in an oxide). Restraints kept it within 21 Å, the anions apart, and each hydrogen on an anion near its face. That potential, with D3's dispersion, laid the sheet on the film and set the stack's height. Then r²SCAN+rVV10 relaxed its atoms for up to about eight steps at Γ, and r²SCAN at one other k-point lined up the sheet and the film's middle by the potentials at their atoms. The insulator's edges are medians over 6 cells of the glass alone, which PET-MAD quenched and r²SCAN relaxed. They are from PBE0 with 1/ε∞ of exact exchange, in one snapshot of PET-MAD's zero-point and 300 K vibrations. The sheet is cut from the 2H crystal, as r²SCAN+rVV10 relaxes that. Its edges are the free sheet's in HSE06, each moved as spin–orbit coupling moves r²SCAN's. The code is our DFT code, but for the crystal, the spin–orbit shifts and the glass's ε∞, which are VASP's.", "check_against_measurements": {"summary": "This method failed its check, against 20 barriers for holes by photoemission on MoS₂ and WS₂ of one or more layers. A change of insulator was 1.31 eV off (root mean square), where 0.5 was allowed and predicting no change gives 1.28. The values were 1.0 eV off, and the worst, one each of TiO₂ and ZnO, 2.5 eV. Three changes of channel on silica were 0.95 eV off, against 0.57. Six conduction edges by internal photoemission were from 0.4 eV too low to 1.4 eV too high. These figures are from before hydrogen was tethered to the anions in the melt. The channel's gap, which the barrier for electrons subtracts, is unchecked, as are the density, the permittivity and the bonds.", "properties": {}}, "caveats": ["The barriers rest on the dipoles of the film's faces, which the potential and the assumed amount of hydrogen set, and the standard errors leave that out. The potential feels no long-range field, and nothing keeps a film unpolarised. So a stack's barriers are for the film's middle, between faces whose own can differ by 2 eV. An insulator that is grown on a sheet may meet it quite differently, and its screening of the sheet's gap isn't included.", "A stack has a gap if r²SCAN gives it over 0.3 eV at its one k-point. The others are averaged in, and the mean is unsound if they are the majority.", "By our own rule, a cell is partly crystallised if its cations' strongest Bragg peak is over half a perfect crystal's. Glassy ones have 0.15 to 0.4 of it, and some lie between.", "The hybrid's gaps of these glasses can miss those of real films by about 2 eV either way. Silica's is 9.9 eV against a measured 8.9 (Afanas'ev and Stesmans, 2000).", "The quick quench leaves defects in some films, such as molecules of water, or silicon with under four anions."], "this_stack": {"electron_barrier_ev": 1.845, "hole_barrier_ev": 3.762, "r2scan_gap_at_one_k_point_ev": 2.283}, "mean_of_all_stacks": {"electron_barrier_ev": 1.664, "hole_barrier_ev": 3.944, "percent_with_a_gap": 100.0}, "partly_crystallised": false, "strongest_bragg_peak_of_the_cations": 0.24, "closest_pair_across_without_hydrogen": {"atoms": "Se–O", "angstrom": 3.02}, "hydrogens_on_no_anion": 0, "oxygens_with_two_or_more_hydrogens": 1, "silicons_with_under_four_anions": 0, "quench_ps": 14.4, "structure_from_learned_potential": {"lattice_angstrom": [[11.424, 0.0, 0.0], [-5.712, 9.894, 0.0], [0.0, 0.0, 25.45]], "sites_fractional": [["W", 0.1643, 0.6596, 0.0705], ["Se", 0.832, 0.3273, 0.0048], ["Se", 0.8304, 0.3258, 0.1351], ["W", 0.3322, 0.9937, 0.0705], ["Se", 0.9972, 0.6585, 0.0054], ["Se", 0.9974, 0.6605, 0.1352], ["W", 0.1643, 0.1603, 0.0708], ["Se", 0.8315, 0.8262, 0.0043], ["Se", 0.8312, 0.8266, 0.1352], ["W", 0.3316, 0.4935, 0.0712], ["Se", 0.999, 0.1607, 0.0049], ["Se", 0.9971, 0.1595, 0.1358], ["W", 0.498, 0.8261, 0.07], ["Se", 0.1659, 0.4931, 0.006], ["Se", 0.1639, 0.4932, 0.1361], ["W", 0.498, 0.3268, 0.0706], ["Se", 0.1652, 0.9938, 0.0057], ["Se", 0.1645, 0.9928, 0.1358], ["W", 0.6647, 0.6601, 0.07], ["Se", 0.331, 0.3273, 0.0061], ["Se", 0.3316, 0.3266, 0.1364], ["W", 0.8321, 0.9931, 0.0698], ["Se", 0.4971, 0.6589, 0.0049], ["Se", 0.4992, 0.6612, 0.1358], ["W", 0.6646, 0.1603, 0.0699], ["Se", 0.331, 0.8263, 0.0051], ["Se", 0.3312, 0.8264, 0.1353], ["W", 0.8307, 0.493, 0.0704], ["Se", 0.498, 0.1603, 0.0051], ["Se", 0.4989, 0.1603, 0.1357], ["W", 0.9973, 0.8264, 0.0701], ["Se", 0.6643, 0.4925, 0.0048], ["Se", 0.6646, 0.494, 0.1356], ["W", 0.9979, 0.3263, 0.0705], ["Se", 0.6647, 0.9931, 0.0045], ["Se", 0.6658, 0.9937, 0.1346], ["O", 0.3338, 0.4852, 0.5628], ["O", 0.3887, 0.3631, 0.803], ["Si", 0.1415, 0.9673, 0.3466], ["Hf", 0.2171, 0.8679, 0.8303], ["O", 0.7784, 0.1853, 0.5215], ["Hf", 0.9384, 0.3934, 0.3964], ["Hf", 0.689, 0.4095, 0.46], ["O", 0.3903, 0.4272, 0.3592], ["O", 0.1827, 0.0052, 0.8758], ["Hf", 0.1423, 0.0696, 0.6195], ["O", 0.5766, 0.842, 0.7377], ["O", 0.9288, 0.3177, 0.7217], ["O", 0.5927, 0.0403, 0.4376], ["O", 0.9885, 0.8917, 0.3731], ["O", 0.3417, 0.2381, 0.4944], ["Hf", 0.209, 0.3003, 0.5201], ["O", 0.823, 0.8869, 0.2766], ["Hf", 0.0775, 0.5276, 0.7399], ["O", 0.3855, 0.6547, 0.6282], ["O", 0.9059, 0.5292, 0.4386], ["Si", 0.1812, 0.4393, 0.8539], ["Si", 0.514, 0.1651, 0.7743], ["O", 0.0882, 0.9158, 0.286], ["O", 0.9276, 0.4438, 0.5489], ["O", 0.7495, 0.8973, 0.3692], ["O", 0.7297, 0.0588, 0.2931], ["O", 0.9202, 0.0679, 0.7209], ["O", 0.497, 0.6547, 0.414], ["Si", 0.5294, 0.5428, 0.3848], ["O", 0.9753, 0.4926, 0.2357], ["O", 0.132, 0.8797, 0.7604], ["Si", 0.5786, 0.9749, 0.7116], ["Si", 0.0263, 0.879, 0.5165], ["O", 0.9939, 0.9076, 0.6745], ["O", 0.7445, 0.2799, 0.4321], ["O", 0.3817, 0.8605, 0.8312], ["O", 0.6351, 0.2793, 0.8084], ["O", 0.8198, 0.7543, 0.7552], ["Si", 0.4425, 0.6476, 0.5683], ["O", 0.7127, 0.3788, 0.2483], ["Si", 0.8907, 0.9732, 0.6695], ["O", 0.4918, 0.9302, 0.2449], ["O", 0.7674, 0.5503, 0.5143], ["O", 0.6034, 0.4292, 0.602], ["O", 0.7603, 0.9902, 0.4619], ["O", 0.113, 0.8113, 0.4905], ["O", 0.2888, 0.6694, 0.7345], ["O", 0.106, 0.3912, 0.7955], ["Hf", 0.3086, 0.4239, 0.6447], ["O", 0.8659, 0.4053, 0.3298], ["O", 0.0395, 0.2915, 0.5391], ["O", 0.5791, 0.2692, 0.5103], ["O", 0.0933, 0.4871, 0.8898], ["Hf", 0.076, 0.2449, 0.7375], ["Hf", 0.4176, 0.7281, 0.7959], ["Si", 0.8216, 0.9985, 0.3162], ["Hf", 0.2964, 0.8159, 0.5131], ["O", 0.1368, 0.5029, 0.3875], ["O", 0.1227, 0.7482, 0.8939], ["O", 0.5312, 0.6313, 0.7821], ["O", 0.5535, 0.4478, 0.4272], ["O", 0.8911, 0.522, 0.8693], ["O", 0.4278, 0.1636, 0.4229], ["Hf", 0.728, 0.6177, 0.5832], ["O", 0.6304, 0.4906, 0.7531], ["O", 0.9375, 0.7525, 0.5588], ["O", 0.2527, 0.0152, 0.6627], ["O", 0.1844, 0.3128, 0.8807], ["O", 0.6333, 0.5223, 0.8495], ["O", 0.4507, 0.9232, 0.6727], ["O", 0.467, 0.2214, 0.7225], ["Hf", 0.977, 0.6076, 0.51], ["Si", 0.0537, 0.5977, 0.8693], ["Hf", 0.2511, 0.0863, 0.7322], ["O", 0.4884, 0.5075, 0.6788], ["O", 0.7145, 0.0863, 0.683], ["O", 0.588, 0.8171, 0.8594], ["O", 0.9375, 0.903, 0.4748], ["Hf", 0.4231, 0.9958, 0.3896], ["Si", 0.4313, 0.1655, 0.4895], ["O", 0.2542, 0.2614, 0.5948], ["Hf", 0.7609, 0.4742, 0.812], ["O", 0.3262, 0.5714, 0.8448], ["O", 0.36, 0.0872, 0.8019], ["O", 0.3802, 0.0139, 0.5067], ["O", 0.2364, 0.7753, 0.5858], ["Si", 0.9049, 0.2928, 0.5574], ["O", 0.5143, 0.8889, 0.3486], ["O", 0.5542, 0.0536, 0.7599], ["Hf", 0.2896, 0.7532, 0.6568], ["O", 0.5957, 0.6745, 0.5691], ["Hf", 0.2813, 0.5906, 0.4372], ["O", 0.09, 0.6652, 0.6843], ["Hf", 0.9419, 0.04, 0.4214], ["O", 0.2202, 0.1272, 0.3568], ["Hf", 0.6095, 0.4042, 0.6773], ["Hf", 0.3123, 0.2699, 0.4108], ["O", 0.904, 0.2095, 0.4264], ["Si", 0.5316, 0.4962, 0.8007], ["O", 0.7249, 0.3242, 0.6795], ["Hf", 0.2719, 0.213, 0.853], ["Hf", 0.593, 0.8625, 0.4184], ["O", 0.2333, 0.906, 0.3667], ["O", 0.1482, 0.1471, 0.7851], ["O", 0.8803, 0.2654, 0.6195], ["Si", 0.7533, 0.1436, 0.4593], ["O", 0.3772, 0.8082, 0.4328], ["O", 0.9643, 0.0673, 0.6194], ["O", 0.9025, 0.5503, 0.7543], ["O", 0.1314, 0.0157, 0.546], ["O", 0.2931, 0.4296, 0.4591], ["O", 0.1618, 0.6138, 0.4893], ["O", 0.6663, 0.6248, 0.3512], ["O", 0.7698, 0.6196, 0.665], ["O", 0.9593, 0.1074, 0.3425], ["O", 0.1686, 0.426, 0.69], ["O", 0.2123, 0.2226, 0.6901], ["O", 0.4286, 0.7392, 0.5232], ["O", 0.8791, 0.6266, 0.2883], ["Hf", 0.6545, 0.6992, 0.7145], ["O", 0.1189, 0.6447, 0.8093], ["Si", 0.8575, 0.4773, 0.2765], ["Si", 0.8118, 0.2487, 0.6761], ["O", 0.4261, 0.2657, 0.9004], ["O", 0.5189, 0.0979, 0.3235], ["Hf", 0.9613, 0.7389, 0.716], ["Si", 0.568, 0.9984, 0.2995], ["O", 0.124, 0.1793, 0.4473], ["O", 0.7399, 0.8481, 0.6618], ["Hf", 0.8432, 0.7586, 0.3221], ["H", 0.5492, 0.9322, 0.2166], ["H", 0.6485, 0.3051, 0.2699], ["H", 0.0663, 0.5552, 0.2462], ["H", 0.1459, 0.9096, 0.2601], ["H", 0.5611, 0.8428, 0.8913], ["H", 0.5105, 0.3497, 0.8978], ["H", 0.1422, 0.9683, 0.9095], ["H", 0.6229, 0.7585, 0.869]]}, "structure_after_r2scan": {"lattice_angstrom": [[11.424, 0.0, 0.0], [-5.712, 9.894, 0.0], [0.0, 0.0, 25.45]], "sites_fractional": [["W", 0.1204, 0.584, 0.0666], ["Se", 0.7875, 0.2507, 0.0007], ["Se", 0.7842, 0.248, 0.1319], ["W", 0.2878, 0.9168, 0.0663], ["Se", 0.9533, 0.5829, 0.0009], ["Se", 0.9537, 0.5853, 0.1316], ["W", 0.1193, 0.0841, 0.0677], ["Se", 0.7858, 0.7494, 0.0004], ["Se", 0.7868, 0.7498, 0.1323], ["W", 0.2866, 0.4164, 0.0674], ["Se", 0.954, 0.0839, 0.0011], ["Se", 0.952, 0.0825, 0.1331], ["W", 0.4519, 0.7482, 0.0663], ["Se", 0.1197, 0.4153, 0.0022], ["Se", 0.1191, 0.4169, 0.1328], ["W", 0.4531, 0.2498, 0.0666], ["Se", 0.1199, 0.9182, 0.002], ["Se", 0.12, 0.9157, 0.1321], ["W", 0.62, 0.5835, 0.0666], ["Se", 0.2852, 0.2495, 0.002], ["Se", 0.2873, 0.2501, 0.133], ["W", 0.7879, 0.9164, 0.0664], ["Se", 0.4522, 0.5814, 0.0008], ["Se", 0.4538, 0.5836, 0.1325], ["W", 0.619, 0.0838, 0.0658], ["Se", 0.2869, 0.7495, 0.0005], ["Se", 0.2869, 0.7502, 0.1322], ["W", 0.7872, 0.4167, 0.0668], ["Se", 0.4526, 0.084, 0.0001], ["Se", 0.4533, 0.0835, 0.132], ["W", 0.9523, 0.7497, 0.0662], ["Se", 0.6208, 0.4168, 0.0014], ["Se", 0.6205, 0.4168, 0.1324], ["W", 0.9522, 0.2488, 0.0672], ["Se", 0.6197, 0.9157, 0.0009], ["Se", 0.62, 0.9165, 0.1308], ["O", 0.3452, 0.5032, 0.5644], ["O", 0.3993, 0.3833, 0.8014], ["Si", 0.1528, 0.9828, 0.3489], ["Hf", 0.2312, 0.8915, 0.8324], ["O", 0.7944, 0.2039, 0.5227], ["Hf", 0.9598, 0.4208, 0.3996], ["Hf", 0.7086, 0.437, 0.4615], ["O", 0.4057, 0.4498, 0.3608], ["O", 0.1999, 0.0309, 0.8775], ["Hf", 0.1576, 0.0913, 0.621], ["O", 0.5925, 0.8656, 0.7373], ["O", 0.9427, 0.3405, 0.7225], ["O", 0.6126, 0.0662, 0.4361], ["O", 0.9993, 0.9092, 0.3748], ["O", 0.3581, 0.2589, 0.4936], ["Hf", 0.2235, 0.3164, 0.5211], ["O", 0.8372, 0.9055, 0.2762], ["Hf", 0.0913, 0.5511, 0.7412], ["O", 0.3969, 0.6764, 0.6286], ["O", 0.9236, 0.5569, 0.4402], ["Si", 0.1961, 0.4652, 0.8547], ["Si", 0.5278, 0.1873, 0.7745], ["O", 0.0962, 0.922, 0.2892], ["O", 0.9428, 0.4643, 0.5476], ["O", 0.7639, 0.9212, 0.369], ["O", 0.7415, 0.0754, 0.292], ["O", 0.935, 0.0917, 0.7202], ["O", 0.5144, 0.6771, 0.4158], ["Si", 0.5465, 0.5658, 0.3855], ["O", 0.8617, 0.4232, 0.2318], ["O", 0.1444, 0.9018, 0.7624], ["Si", 0.5937, 0.9982, 0.7114], ["Si", 0.0421, 0.9051, 0.5177], ["O", 0.0091, 0.9315, 0.6758], ["O", 0.766, 0.3071, 0.4354], ["O", 0.395, 0.8832, 0.8321], ["O", 0.6503, 0.3023, 0.8076], ["O", 0.8323, 0.7751, 0.756], ["Si", 0.4523, 0.6655, 0.5691], ["O", 0.6592, 0.3947, 0.2929], ["Si", 0.9048, 0.9956, 0.6693], ["O", 0.4972, 0.9451, 0.2458], ["O", 0.7846, 0.5758, 0.5165], ["O", 0.6205, 0.4549, 0.6019], ["O", 0.7765, 0.012, 0.4623], ["O", 0.13, 0.8377, 0.4925], ["O", 0.3029, 0.6944, 0.735], ["O", 0.1188, 0.416, 0.7966], ["Hf", 0.3207, 0.4433, 0.6459], ["O", 0.8925, 0.4328, 0.3329], ["O", 0.056, 0.3131, 0.5396], ["O", 0.5965, 0.2945, 0.5107], ["O", 0.1107, 0.5148, 0.891], ["Hf", 0.0896, 0.268, 0.739], ["Hf", 0.4336, 0.7536, 0.7964], ["Si", 0.8359, 0.0182, 0.3152], ["Hf", 0.3118, 0.8401, 0.5137], ["O", 0.1581, 0.5258, 0.3916], ["O", 0.1311, 0.7709, 0.8945], ["O", 0.5422, 0.6519, 0.7808], ["O", 0.5728, 0.4732, 0.4283], ["O", 0.9033, 0.5415, 0.8684], ["O", 0.4467, 0.1874, 0.4222], ["Hf", 0.7429, 0.6443, 0.5845], ["O", 0.6426, 0.5126, 0.7524], ["O", 0.9544, 0.7807, 0.5608], ["O", 0.266, 0.035, 0.6645], ["O", 0.2005, 0.3394, 0.8813], ["O", 0.6449, 0.5454, 0.8486], ["O", 0.4672, 0.9463, 0.6717], ["O", 0.4813, 0.2438, 0.7226], ["Hf", 0.9941, 0.633, 0.5116], ["Si", 0.0659, 0.6208, 0.8702], ["Hf", 0.2638, 0.1085, 0.7339], ["O", 0.5011, 0.5279, 0.6783], ["O", 0.7299, 0.1097, 0.6829], ["O", 0.608, 0.8435, 0.8567], ["O", 0.9524, 0.9258, 0.4754], ["Hf", 0.4393, 0.0164, 0.3897], ["Si", 0.4505, 0.1898, 0.4887], ["O", 0.2726, 0.2822, 0.5958], ["Hf", 0.7731, 0.4974, 0.812], ["O", 0.3411, 0.5962, 0.8439], ["O", 0.3746, 0.1096, 0.8022], ["O", 0.3996, 0.0383, 0.5062], ["O", 0.2531, 0.8004, 0.5864], ["Si", 0.9208, 0.3138, 0.5578], ["O", 0.5283, 0.9086, 0.349], ["O", 0.5669, 0.0749, 0.7597], ["Hf", 0.304, 0.777, 0.6579], ["O", 0.6066, 0.6955, 0.57], ["Hf", 0.3023, 0.6142, 0.4413], ["O", 0.1036, 0.6892, 0.6849], ["Hf", 0.9571, 0.0621, 0.4208], ["O", 0.2318, 0.1435, 0.3579], ["Hf", 0.6242, 0.4263, 0.6771], ["Hf", 0.3273, 0.2907, 0.4109], ["O", 0.9209, 0.2319, 0.4267], ["Si", 0.5421, 0.5168, 0.8], ["O", 0.7404, 0.3475, 0.6792], ["Hf", 0.2854, 0.2374, 0.8548], ["Hf", 0.6103, 0.8852, 0.4185], ["O", 0.2467, 0.9249, 0.3701], ["O", 0.1616, 0.1701, 0.7861], ["O", 0.8984, 0.2904, 0.6201], ["Si", 0.7711, 0.1666, 0.4598], ["O", 0.3962, 0.8332, 0.434], ["O", 0.9788, 0.0873, 0.6186], ["O", 0.9159, 0.5738, 0.7547], ["O", 0.1472, 0.0445, 0.5459], ["O", 0.3094, 0.4498, 0.4614], ["O", 0.1764, 0.6393, 0.4903], ["O", 0.6828, 0.6513, 0.352], ["O", 0.7845, 0.6422, 0.6656], ["O", 0.9742, 0.127, 0.3416], ["O", 0.1832, 0.449, 0.6919], ["O", 0.224, 0.2435, 0.6905], ["O", 0.4351, 0.7507, 0.5221], ["O", 0.8784, 0.6345, 0.2866], ["Hf", 0.6683, 0.7211, 0.7148], ["O", 0.132, 0.6683, 0.8101], ["Si", 0.8219, 0.4724, 0.2859], ["Si", 0.8274, 0.2721, 0.6764], ["O", 0.4458, 0.2958, 0.8978], ["O", 0.5331, 0.1163, 0.323], ["Hf", 0.9764, 0.7625, 0.7173], ["Si", 0.58, 0.0147, 0.2987], ["O", 0.1394, 0.2004, 0.4475], ["O", 0.7551, 0.869, 0.6612], ["Hf", 0.8598, 0.7776, 0.3206], ["H", 0.5437, 0.9308, 0.217], ["H", 0.614, 0.2977, 0.2993], ["H", 0.9503, 0.4322, 0.2319], ["H", 0.1486, 0.905, 0.2639], ["H", 0.5927, 0.879, 0.8889], ["H", 0.5312, 0.3789, 0.8967], ["H", 0.1523, 0.9909, 0.91], ["H", 0.6483, 0.7894, 0.8662]]}, "definitions": "The barrier for holes is the channel's valence edge less the insulator's, and that for electrons is the insulator's conduction edge less the channel's. By our own rule, the glass's valence edge passes over one filled level for every 20 anions, which in oxides usually puts it 0.2 to 0.7 eV under the highest, and with nitrogen can put it further. Its conduction edge passes over up to as many empty levels that are spread over fewer than ten atoms.", "run_times": ["r²SCAN and HSE06 on the channel in our DFT code, 2 runs (3 to 12 atoms): 24 to 45 s each on 16 vCPUs (AMD EPYC, Intel Xeon).", "melt, quench and vibrations of the glass with PET-MAD, 6 runs (105 atoms): 1,187 to 1,259 s each on 4 vCPUs (Intel Xeon).", "r²SCAN relaxation of the glass in our DFT code, 6 runs (105 atoms): 178 to 429 s each on 16 vCPUs (AMD EPYC, Intel Xeon).", "levels of the glass in our DFT code, once with HSE06 and twice with dielectric-dependent PBE0, 6 runs (105 atoms): 356 to 573 s each on 16 vCPUs (AMD EPYC, Intel Xeon).", "melt and quench of the film with PET-MAD, 16 runs (138 atoms): 2,014 to 2,903 s each on 4 vCPUs (AMD EPYC).", "relaxation of the sheet on the film with PET-MAD and D3, 16 runs (174 atoms): 457 to 804 s each on 4 vCPUs (AMD EPYC).", "r²SCAN+rVV10 relaxation of the stack in our DFT code, 16 runs (174 atoms): 129 to 276 s each on 16 vCPUs (AMD EPYC, Intel Xeon)."]}